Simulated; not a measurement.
{"formula": "Ca8Au2Sn", "space_group": "C2/m", "property": "orbital make-up of the electronic states", "method": {"name": "r²SCAN, with Löwdin's projections of the states", "program": "our DFT code", "known_error": "In our tests on 61 crystals, our DFT code and VASP agreed within 0.05 eV on a centre and 1 point on a share nine times in ten, but another choice of orbitals often changes a share by 10 to 60% of itself, and typically moves a centre by 0.1 eV, or by 0.3 for an early metal's d and 0.7 for a metal's p."}, "notes": ["Our DFT code projects the states on free atoms' orbitals, made orthogonal by Löwdin's method, and our own script averages over energy, so counts and shares are approximate.", "A shell's centre is the mean energy of the middle 80% of its filled states, over all its element's atoms, and its marks are the means around their 10% and 90% points. Its count includes its share of the bonds, so a formally empty shell has one too.", "Energies are from the Fermi level, and states are counted down to −12 eV, or −17 for Sn 5s and Sn 5p. A shell may have gaps between its marks, so its centre is a mean and needn't be a level. Weight in a distant band can pull a mark far out, and the centre too.", "Densities of states are of both spins, and are converged to about 5%, except beside narrow peaks and in dips. Those at the Fermi level are averaged over about 0.1 eV, so beside a steep edge they take in its tail.", "The rest of the states lies in shells that aren't named, such as most elements' outer s, or in no orbital, as between the atoms. Most metals' empty p shells aren't projected on, so their neighbours' counts and shares take in part of that weight.", "The empty d shell of Ca is projected on for the shares, and not for the counts.", "The d shell of Ca is wide enough to take in part of the neighbours' states, so its weight at the Fermi level can be too high.", "These states are calculated without spin–orbit coupling, which would split Au 5d and Sn 5p."], "values": {"filled_shells": {"Au 5d": {"electrons_per_atom": 9.8, "centre_eV": -4.9, "lower_mark_eV": -5.0, "upper_mark_eV": -4.7}, "Sn 5s": {"electrons_per_atom": 1.8, "centre_eV": -7.09, "lower_mark_eV": -7.3, "upper_mark_eV": -4.4}, "Sn 5p": {"electrons_per_atom": 4.4, "centre_eV": -1.75, "lower_mark_eV": -2.7, "upper_mark_eV": -0.6}}, "states_at_the_fermi_level_per_eV_per_atom": 0.51, "mean_states_per_eV_per_atom_in_ranges_from_the_fermi_level": {"−1.5 to 0 eV": 0.56, "−0.3 to 0 eV": 0.57, "0 to 0.3 eV": 0.53, "0 to 1.5 eV": 0.95}, "shares_at_the_fermi_level_percent": {"Ca 3d": 61, "Sn 5p": 5, "Au 5d": 1, "the rest": 33}, "states_at_the_fermi_level_per_eV_per_atom_of_its_element": {"Ca 3d": 0.43, "Au 5d": 0.026, "Sn 5s": 0.008, "Sn 5p": 0.28}}, "structure": {"cell": {"a": 9.345, "b": 13.832, "c": 5.608, "beta": 104.17}, "sites": [["Ca", "4g", 0, 0.2405, 0], ["Ca", "4i", 0.3757, 0, 0.1938], ["Ca", "8j", 0.195, 0.1311, 0.5833], ["Au", "4h", 0, 0.3163, 0.5], ["Sn", "2a", 0, 0, 0]], "relaxed_in": "r²SCAN", "starting_structure": "a calculated one from the Alexandria database"}, "ground_state": {"method": "r²SCAN", "program": "our DFT code", "energy_above_hull_meV_per_atom": 73, "magnetic_order": "none"}, "notes_on_the_results": {"notes": ["Within 1.5 eV of the Fermi level the density of states, per eV and atom and averaged over about 0.1 eV, is highest (1.32) at +1.35 eV. Within 1.5 eV of the Fermi level it is lowest (0.44) at the lower end of that range."]}, "run_times": {"this_property": ["Our DFT code, r²SCAN single point with density of states, 2 runs (11 atoms, 175 k-points, 972-point k-mesh for the density of states): 51 to 73 s each on 16 vCPUs (AMD EPYC).", "Of these, the runs added for the analysis of the shells (methods run: r²SCAN) used 19 vCPU-minutes.", "Of these, the runs added for the analysis of the Fermi level (methods run: r²SCAN) used 14 vCPU-minutes.", "A calculation may also rest on runs that weren't added for it."]}}